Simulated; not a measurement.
{"material": "amorphous Al₄₉Si₂₈B₂₃ oxynitride with 25% N", "family": "silicate glasses and oxynitrides", "design": {"base": "Al", "second": "B", "second_percent": 23, "third": "Si", "third_percent": 28, "fourth": null, "fourth_percent": 0, "nitrogen": 25}, "nominal_atomic_percent": {"Al": 19.94, "B": 9.36, "N": 14.83, "O": 44.48, "Si": 11.39}, "method": "One cell of this glass, which learned potentials quenched from the melt and DFT then relaxed. One cell's values scatter about the glass's. Springs kept the hot anions from pairing. So fast a quench leaves more disorder than a real glass has, and the composition may really crystallise or unmix. VASP then calculated the cells in r²SCAN+rVV10 at one k-point, without spin. A cell counts as relaxed if no force is over 0.15 eV/Å. A learned potential proposes how the ions follow a strain or a field, and directions in which it slides are pinned. That can leave one cell's modulus a fifth too high. The moduli are Voigt's averages, an upper bound. Neighbours are counted within 1.32 times the cation's usual distance to its three nearest anions, and their means are over the cations. The mean bond length averages each kind of bond's median. The formation energy is from the elements' crystals and molecules, whose runs had their own cutoff and k-meshes, with no correction. The electrons' responses are plain r²SCAN's. The spectrum is of independent electrons on a finer mesh, with the empty bands raised by HSE06's shift. Tauc's line is fitted where α is 30,000 to 200,000 per cm, and no gap is given where it ends well below the cells' lowest transitions. The index is at 633 nm, from ε∞ in a finite field, with that spectrum's dispersion.", "check_against_measurements": {"summary": "Against measurements on dense films and bulk glasses of oxides and oxynitrides, this method's mean error, and its root-mean-square error in a change, were: density 1% low and 5% (45 cases); Young's modulus 18% low and 21% (29 cases); index 1% high and 3% (34 cases); dielectric constant κ 3% low and 37% (76 cases); Tauc gap 13% low and 23% (31 cases, and 1 with no value). Over amorphous materials of all sorts, they were 1% high and 2% for 50 bond lengths, and 1% high and 13% for 53 coordination numbers. No formation energy or thermal conductivity was compared.", "properties": {"density": {"bar": "met", "least_change_taken_as_resolved": "12%"}, "Young's modulus": {"bar": "missed, with an error in a change of 21% (23% among films), against a bar of 11% and 64% for predicting no change", "least_change_taken_as_resolved": "26%"}, "refractive index": {"bar": "missed, with an error in a change of 4.1% among films, against a bar of 3.5% and 19% for predicting no change", "least_change_taken_as_resolved": "7%"}, "dielectric constant κ": {"bar": "missed, with an error in a change of 37% (45% among films), against a bar of 15% and 90% for predicting no change", "least_change_taken_as_resolved": "57%"}, "Tauc gap": {"bar": "missed, with an error in a change of 23%, against a bar of 9% and 39% for predicting no change", "least_change_taken_as_resolved": "26%"}, "mean bond length": {"bar": "missed, with an error in a change of 2.7% among films, against a bar of 2% and 22% for predicting no change", "least_change_taken_as_resolved": "4%"}, "mean coordination number": {"bar": "missed, with an error in a change of 13% (15% among films), against a bar of 10% and 69% for predicting no change", "least_change_taken_as_resolved": "17%"}}}, "caution": "Some of these results are doubtful; see the notes after them.", "atoms_in_the_cell": {"Al": 19, "B": 10, "N": 15, "O": 43, "Si": 11}, "density_g_per_cm3": 2.669, "youngs_modulus_gpa": 118.581, "mean_coordination": 3.85, "mean_bond_length_angstrom": 1.695, "formation_energy_ev_per_atom": -2.403, "static_dielectric_constant": 6.514, "refractive_index": 1.69, "tauc_gap_ev": 5.126, "bulk_modulus_gpa": 89.358, "shear_modulus_gpa": 46.363, "electronic_dielectric_constant": 2.803, "hse06_gap_between_levels_at_gamma_ev": 4.513, "failures": [], "structure_from_the_learned_potential": {"cubic_cell_side_angstrom": 10.511, "positions_angstrom": {"Al": [[1.751, 9.342, 10.052], [6.964, 7.488, 3.996], [10.15, 1.82, 3.658], [4.808, 3.603, 4.717], [7.65, 1.985, 4.64], [6.082, 1.78, 0.534], [7.359, 10.51, 2.671], [4.9, 6.123, 3.021], [1.281, 9.7, 3.002], [3.067, 10.269, 7.063], [8.341, 1.828, 8.978], [3.977, 3.395, 1.807], [7.461, 5.926, 1.137], [6.003, 1.28, 7.435], [8.51, 10.345, 6.59], [1.462, 4.232, 8.773], [10.267, 3.775, 6.129], [0.511, 1.288, 7.943], [4.514, 7.54, 10.476]], "B": [[1.938, 2.032, 3.008], [1.895, 8.525, 5.786], [6.11, 9.796, 0.104], [8.391, 4.388, 7.618], [6.793, 8.62, 6.325], [3.083, 7.976, 1.765], [7.366, 4.725, 3.695], [10.096, 8.567, 4.586], [4.446, 9.739, 8.849], [9.63, 5.757, 1.298]], "N": [[6.737, 5.83, 2.964], [9.346, 1.767, 10.473], [7.544, 8.731, 2.829], [10.114, 2.896, 2.184], [5.316, 9.087, 9.778], [8.851, 4.725, 0.692], [9.745, 7.037, 4.708], [7.285, 7.367, 5.821], [3.241, 9.028, 5.752], [8.869, 5.058, 6.594], [4.62, 1.717, 1.655], [1.31, 0.997, 3.564], [6.688, 0.07, 0.95], [9.001, 7.002, 1.313], [2.225, 3.173, 2.328]], "O": [[1.027, 8.88, 4.793], [6.576, 1.563, 9.139], [4.673, 4.042, 0.339], [6.724, 3.637, 4.353], [7.264, 2.809, 1.302], [3.078, 9.554, 8.782], [0.76, 8.069, 9.439], [0.274, 5.461, 2.24], [6.33, 1.035, 3.698], [4.062, 2.08, 4.265], [3.052, 3.772, 8.224], [4.341, 10.017, 3.44], [9.525, 7.481, 7.502], [5.866, 9.336, 5.535], [3.848, 6.282, 9.51], [9.316, 9.472, 5.346], [4.364, 4.499, 3.19], [4.75, 0.067, 7.779], [0.588, 4.63, 4.83], [4.132, 7.021, 1.713], [8.725, 4.734, 3.765], [0.837, 5.706, 8.178], [10.159, 8.918, 3.07], [1.497, 7.891, 6.908], [0.707, 0.275, 9.443], [4.272, 4.728, 5.931], [5.036, 7.505, 4.104], [1.178, 4.066, 0.022], [8.146, 3.524, 8.49], [5.523, 4.601, 8.368], [3.014, 8.504, 0.507], [1.737, 0.763, 6.916], [9.21, 9.698, 0.798], [7.311, 1.2, 6.217], [7.315, 9.33, 7.363], [5.059, 2.575, 6.784], [9.46, 2.473, 5.19], [6.097, 6.246, 0.03], [8.64, 0.992, 3.399], [0.436, 3.089, 7.688], [2.377, 8.31, 2.806], [1.095, 10.245, 1.166], [9.291, 0.865, 7.802]], "Si": [[4.518, 8.965, 4.693], [10.264, 0.353, 0.319], [10.149, 5.556, 3.924], [4.762, 1.077, 3.203], [4.381, 3.962, 7.352], [8.851, 3.038, 1.051], [5.001, 5.188, 9.776], [8.834, 6.788, 6.207], [8.976, 8.531, 1.96], [0.54, 7.268, 8.078], [0.861, 3.835, 1.577]]}}, "structure_relaxed_by_dft": {"cubic_cell_side_angstrom": 10.437, "positions_angstrom": {"Al": [[1.742, 9.311, 10.028], [6.925, 7.444, 3.956], [10.143, 1.762, 3.653], [4.761, 3.486, 4.645], [7.627, 2.013, 4.611], [5.988, 1.858, 0.454], [7.279, 0.056, 2.629], [4.886, 6.02, 2.996], [1.314, 9.691, 3.051], [3.028, 10.171, 7.025], [8.258, 1.833, 8.91], [3.883, 3.354, 1.685], [7.457, 5.896, 1.107], [5.911, 1.321, 7.32], [8.428, 10.285, 6.555], [1.449, 4.178, 8.773], [10.205, 3.746, 6.11], [0.504, 1.279, 7.892], [4.48, 7.463, 10.399]], "B": [[2.285, 2.065, 3.385], [1.878, 8.407, 5.787], [6.104, 9.751, 0.075], [8.315, 4.393, 7.6], [6.717, 8.56, 6.279], [3.04, 7.878, 1.773], [7.336, 4.695, 3.666], [10.022, 8.512, 4.571], [4.418, 9.676, 8.795], [9.624, 5.73, 1.298]], "N": [[6.732, 5.799, 2.925], [9.275, 1.783, 10.388], [7.467, 8.706, 2.79], [10.044, 2.833, 2.182], [5.297, 9.014, 9.701], [8.845, 4.712, 0.675], [9.656, 6.993, 4.672], [7.198, 7.303, 5.79], [3.232, 8.907, 5.745], [8.801, 5.02, 6.548], [4.495, 1.653, 1.516], [1.393, 1.023, 3.669], [6.66, 0.146, 0.893], [8.991, 6.977, 1.318], [2.242, 3.189, 2.496]], "O": [[1.021, 8.792, 4.806], [6.472, 1.621, 9.017], [4.694, 3.897, 0.201], [6.679, 3.615, 4.351], [7.188, 2.846, 1.273], [3.049, 9.476, 8.736], [0.713, 8.056, 9.432], [0.306, 5.406, 2.258], [6.178, 1.109, 3.646], [3.737, 1.987, 4.049], [3.014, 3.744, 8.104], [4.292, 9.874, 3.35], [9.425, 7.428, 7.486], [5.82, 9.293, 5.452], [3.819, 6.206, 9.415], [9.235, 9.406, 5.341], [4.465, 4.356, 3.076], [4.693, 0.11, 7.723], [0.622, 4.617, 4.848], [4.083, 6.904, 1.698], [8.691, 4.678, 3.756], [0.781, 5.656, 8.255], [10.095, 8.914, 3.076], [1.489, 7.782, 6.918], [0.74, 0.319, 9.397], [4.141, 4.715, 5.743], [4.993, 7.406, 4.07], [1.301, 3.964, 0.098], [8.071, 3.541, 8.483], [5.475, 4.588, 8.165], [2.995, 8.429, 0.52], [1.735, 0.776, 6.859], [9.161, 9.662, 0.798], [7.241, 1.215, 6.161], [7.225, 9.278, 7.322], [4.966, 2.582, 6.512], [9.414, 2.441, 5.182], [6.071, 6.163, 10.434], [8.55, 1.012, 3.389], [0.416, 3.072, 7.679], [2.333, 8.221, 2.812], [1.113, 10.218, 1.197], [9.213, 0.857, 7.762]], "Si": [[4.468, 8.86, 4.647], [10.209, 0.401, 0.342], [10.106, 5.517, 3.911], [4.661, 0.991, 3.031], [4.291, 3.981, 7.175], [8.794, 3.036, 1.047], [4.993, 5.12, 9.624], [8.755, 6.74, 6.173], [8.929, 8.506, 1.958], [0.503, 7.216, 8.094], [0.921, 3.724, 1.657]]}}, "notes_on_the_results": {"known_limit": "Over the 6 cells of amorphous Al₄₉Si₂₈B₂₃ oxynitride with 25% N, 7 of the 57 B atoms have only two neighbours. The learned potential's fast quench often leaves such atoms, so boron's coordination here, and the properties that depend on it, needn't be a real glass's."}, "run_times": ["melt and quench on the learned potential PET-MAD-S 1.6 (with VASP's single points, to correct its pressure), 6 runs (98 to 103 atoms): 5,478 to 7,716 s each on 4 vCPUs (AMD EPYC).", "r²SCAN+rVV10 relaxation in VASP, 6 runs (98 to 103 atoms): 173 to 386 s each on 16 vCPUs (AMD EPYC, Intel Xeon).", "r²SCAN response to a field in VASP, 4 runs (98 to 103 atoms): 340 to 1,233 s each on 16 vCPUs (AMD EPYC, Intel Xeon).", "r²SCAN+rVV10 force constants in VASP, 4 runs (98 to 103 atoms): 364 to 541 s each on 16 vCPUs (AMD EPYC, Intel Xeon).", "r²SCAN+rVV10 elastic constants in VASP, 6 runs (98 to 103 atoms): 529 to 947 s each on 16 vCPUs (AMD EPYC, Intel Xeon).", "HSE06 levels in VASP, 4 runs (98 to 103 atoms): 75 to 105 s each on 16 vCPUs (AMD EPYC, Intel Xeon).", "r²SCAN optical spectrum in VASP, 4 runs (98 to 103 atoms): 328 to 623 s each on 16 vCPUs (AMD EPYC, Intel Xeon)."]}